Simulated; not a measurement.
{"material": "amorphous SiO₂/largely crystalline HfO₂ with an oxide layer of B, at 3.6×10¹⁴ cations/cm²", "family": "thinner and thicker dipole layers between amorphous silica and largely crystalline hafnia", "design": {"dopant": "B", "codopant": null, "share": 50, "cations": 4}, "added_cations_1e14_per_cm2": {"B": 3.63}, "method": "Learned potentials made this structure. NEP89 quenched the two films, and PET-MAD relaxed them, and then, with every mass set to 25 u, melted the middle of the stack at 5000 K, held it at 3200 K for 4.5 ps, cooled it to 1400 K in 9 ps and then to 100 K, and relaxed it. r²SCAN at 500 eV (PAW, Γ point, dipole correction) then relaxed it for up to 12 steps, towards 0.12 eV/Å. Atoms tagged 0 stayed where the potentials put them, and those tagged 2 moved as one body. The undoped stacks' and crystalline oxides' values were calculated beforehand in the DFT code, with the same PAW files. A threshold shift is the vacuum step of a blank, which is the same stack with a layer of HfO₂, less this stack's. The blank's layer has as many cations as this one. What HSE06 adds to the blank is taken from a blank with eight. No cell was tested for whether bonds still join the silica to the hafnia.", "check_against_measurements": "At this dose the method failed its check. With La, Al and Y, mean shifts from the blank were 0.165 V off, where predicting no shift gives 0.166, though the three came out in the measured order. From the stack with no layer, which wasn't the check's zero, they were 0.05 V off. The measured values were interpolated or scaled from other doses, and the other elements and quantities are unchecked at this one. No measured shift was compared for B.", "limits": "There is no silicon channel, gate metal or fixed charge, and the layer was put at the interface by hand. The potentials have no explicit long-range electrostatics. PET-MAD's energies favour large dipoles more than r²SCAN's do, so it probably exaggerates differences between layers. The slab's free faces can set its gap. The melt's height is fixed by an assumed volume for each oxide, which the added thickness mostly repeats.", "note": "This is one small glass. Its step scatters from glass to glass by 0.6 to 1.2 V, depending on the layer, so only the mean of many is a prediction. A state's shares are as the DFT code divides it among the atoms, and another division would give other shares.", "zero_of_the_shifts": "The blank only adds HfO₂ to HfO₂, which should shift nothing, yet its vacuum step lies 0.21 ± 0.05 V from that of the stack with no layer, for an unknown cause. So the zero of these shifts is unsure by about that much, and those from the blank were mostly more negative than the measured ones. This layer's mean shift is negative from the blank and positive from the stack with no layer, so the calculation doesn't show which way it moves a threshold.", "threshold_shift_of_all_cells_V": {"mean": -0.098, "standard_error": 0.08, "cells": 127, "mean_from_the_stack_with_no_layer": 0.111}, "r2SCAN": {"vacuum_step_hafnia_less_silica_eV": -1.438, "slab_gap_eV": 3.957, "highest_filled_state_shares": {"O": 0.96, "Si": 0.0, "Hf": 0.04, "B": 0.0}, "lowest_empty_state_shares": {"O": 0.38, "Si": 0.0, "Hf": 0.61, "B": 0.01}, "threshold_shift_V": 0.209, "largest_force_left_eV_per_angstrom": 0.077, "dopants": {"B": {"effective_coordination_number": 2.95, "oxygen_bond_angstrom": 1.374, "share_of_its_oxygens_on_Si": 0.08, "share_of_its_oxygens_on_Hf": 0.92}}, "Si_O_Si_bridges": 43, "oxygens_on_one_Si": 10, "O_O_bonds": 0}, "structure_from_the_learned_potentials": {"cell_angstrom": [10.5, 10.5, 28.0], "elements": "O Si Si O O O Si O O O O Si O Si Si O Si Si O O O Si Si O O O O O O O O O Si O O O Si Si O O O Si O O O O Si O Si O Si O O O O Si O O Si Si O O Si Si O O Si O Si O O O Hf O O Hf O O Hf O O O Hf Hf Hf O O Hf O O Hf O O Hf O O O Hf O O O O O O Hf Hf O O O O O O O O O O O Hf Hf O O O O O O Hf Hf O O Hf O O Hf Hf Hf O O O O Hf O Hf Hf Hf O O B B O O O B B O", "tags": "1101111001111010111110111011011110010100000000110000011001111100100100001221221122211221221112221111111221112112122212211121221222112222211112211111111111", "positions_angstrom": [[1.345, 2.455, 9.86], [1.617, 7.997, 9.581], [0.545, 3.571, 9.031], [0.783, 3.145, 12.37], [0.01, 4.661, 10.138], [8.622, 3.529, 12.224], [4.739, 1.79, 11.82], [4.433, 6.752, 5.444], [5.133, 9.379, 5.94], [9.934, 10.209, 10.844], [4.851, 5.47, 9.673], [9.948, 6.077, 10.729], [9.47, 1.788, 13.952], [8.955, 9.348, 7.08], [5.757, 8.335, 11.796], [5.259, 4.156, 5.5], [8.329, 1.577, 15.119], [6.433, 9.752, 14.159], [4.505, 7.694, 12.664], [5.314, 8.74, 10.275], [9.626, 6.158, 12.296], [8.358, 6.497, 8.334], [0.9, 9.944, 11.508], [6.227, 2.482, 11.843], [3.401, 2.724, 11.483], [4.256, 7.725, 7.881], [8.637, 6.472, 9.891], [0.37, 7.34, 10.323], [6.817, 6.023, 8.258], [4.874, 0.771, 10.556], [7.121, 0.647, 14.571], [6.327, 5.355, 16.823], [5.72, 10.226, 9.656], [9.848, 2.943, 8.057], [9.446, 10.3, 8.294], [2.559, 3.392, 14.95], [4.066, 5.213, 5.878], [1.824, 2.324, 11.426], [5.896, 3.523, 7.91], [5.955, 1.586, 5.985], [10.474, 4.151, 5.767], [6.244, 3.152, 6.364], [1.408, 8.662, 8.118], [2.59, 8.597, 5.877], [10.284, 9.016, 6.155], [8.441, 7.936, 7.654], [7.605, 2.93, 11.092], [8.474, 1.803, 10.259], [6.064, 0.06, 6.598], [7.864, 3.404, 6.178], [1.165, 8.214, 6.584], [2.559, 4.74, 5.43], [1.379, 4.453, 7.934], [7.342, 10.119, 9.819], [1.621, 0.808, 11.939], [1.242, 4.994, 6.382], [0.971, 6.608, 6.413], [2.621, 6.736, 9.562], [9.883, 3.191, 13.194], [8.827, 0.264, 9.771], [6.154, 9.733, 12.552], [7.14, 4.1, 10.079], [9.262, 3.897, 6.842], [3.867, 6.323, 8.671], [1.984, 9.246, 10.528], [5.434, 0.229, 8.098], [4.122, 8.143, 6.283], [0.741, 9.027, 12.835], [6.134, 4.733, 8.972], [9.126, 5.378, 7.484], [7.634, 10.082, 6.441], [3.843, 5.244, 7.477], [4.161, 1.175, 15.268], [5.578, 7.69, 20.753], [5.577, 10.413, 20.56], [0.904, 3.864, 15.958], [9.078, 7.69, 20.752], [7.33, 5.204, 22.514], [8.228, 7.001, 13.513], [9.184, 6.461, 16.817], [9.08, 10.413, 20.56], [0.327, 2.763, 22.564], [9.078, 3.911, 22.141], [8.961, 5.259, 18.386], [6.235, 3.27, 16.992], [3.827, 5.204, 22.514], [9.076, 2.439, 20.752], [3.95, 7.466, 14.482], [3.827, 8.012, 22.566], [7.328, 2.762, 22.57], [0.353, 7.376, 16.471], [0.38, 1.159, 18.863], [6.983, 5.86, 14.558], [9.079, 9.16, 22.143], [0.328, 8.012, 22.566], [0.329, 10.454, 22.517], [7.795, 3.597, 18.299], [2.206, 5.334, 18.516], [1.549, 5.684, 16.528], [2.324, 3.406, 17.928], [7.362, 6.422, 18.953], [7.482, 8.578, 14.474], [0.4, 6.18, 18.853], [0.327, 5.204, 22.514], [2.079, 3.91, 22.141], [9.111, 1.864, 18.214], [6.401, 8.823, 17.954], [4.928, 9.633, 14.894], [7.328, 10.453, 22.517], [10.166, 3.649, 17.55], [7.308, 1.117, 18.883], [9.08, 5.164, 20.557], [3.615, 1.526, 18.841], [2.079, 10.413, 20.56], [5.579, 5.164, 20.558], [5.579, 2.439, 20.754], [7.625, 2.938, 15.597], [5.579, 3.91, 22.141], [7.328, 6.575, 21.041], [10.176, 7.772, 14.549], [0.936, 8.901, 17.502], [2.561, 0.749, 16.336], [2.079, 2.438, 20.752], [5.493, 1.278, 16.81], [3.828, 2.763, 22.567], [3.828, 1.324, 21.042], [5.69, 7.04, 18.088], [7.329, 8.012, 22.568], [2.077, 5.164, 20.558], [2.078, 9.16, 22.142], [3.805, 6.481, 18.782], [3.79, 9.493, 18.319], [0.327, 6.574, 21.04], [5.579, 9.16, 22.143], [0.327, 1.324, 21.041], [2.078, 7.69, 20.75], [3.828, 10.454, 22.518], [9.104, 1.008, 16.444], [5.407, 7.177, 15.924], [2.058, 10.445, 18.136], [1.981, 7.986, 14.662], [7.327, 1.324, 21.043], [3.828, 6.575, 21.04], [5.542, 10.486, 18.418], [4.803, 3.323, 15.358], [4.628, 3.598, 18.229], [3.548, 2.816, 18.331], [6.274, 6.089, 15.66], [7.028, 7.358, 11.999], [4.37, 1.276, 13.302], [10.196, 4.186, 14.464], [3.746, 4.119, 14.948], [0.813, 8.28, 13.942], [3.802, 5.458, 14.642]]}, "structure_after_r2SCAN": {"cell_angstrom": [10.5, 10.5, 28.0], "elements": "O Si Si O O O Si O O O O Si O Si Si O Si Si O O O Si Si O O O O O O O O O Si O O O Si Si O O O Si O O O O Si O Si O Si O O O O Si O O Si Si O O Si Si O O Si O Si O O O Hf O O Hf O O Hf O O O Hf Hf Hf O O Hf O O Hf O O Hf O O O Hf O O O O O O Hf Hf O O O O O O O O O O O Hf Hf O O O O O O Hf Hf O O Hf O O Hf Hf Hf O O O O Hf O Hf Hf Hf O O B B O O O B B O", "tags": "1101111001111010111110111011011110010100000000110000011001111100100100001221221122211221221112221111111221112112122212211121221222112222211112211111111111", "positions_angstrom": [[1.365, 2.434, 9.808], [1.628, 8.0, 9.575], [0.545, 3.571, 9.031], [0.833, 3.161, 12.279], [0.026, 4.653, 10.132], [8.636, 3.52, 12.182], [4.757, 1.762, 11.724], [4.433, 6.752, 5.444], [5.133, 9.379, 5.94], [9.961, 10.222, 10.832], [4.853, 5.471, 9.674], [9.975, 6.072, 10.707], [9.553, 1.717, 13.787], [8.955, 9.348, 7.08], [5.816, 8.246, 11.705], [5.259, 4.156, 5.5], [8.427, 1.463, 14.954], [6.465, 9.672, 14.07], [4.549, 7.585, 12.534], [5.365, 8.674, 10.196], [9.689, 6.102, 12.278], [8.358, 6.497, 8.334], [0.93, 9.959, 11.486], [6.239, 2.447, 11.765], [3.444, 2.726, 11.4], [4.256, 7.725, 7.881], [8.66, 6.471, 9.883], [0.379, 7.352, 10.32], [6.817, 6.023, 8.258], [4.866, 0.706, 10.506], [7.21, 0.56, 14.399], [6.388, 5.254, 16.674], [5.744, 10.18, 9.626], [9.848, 2.943, 8.057], [9.446, 10.3, 8.294], [2.703, 3.185, 14.772], [4.066, 5.213, 5.878], [1.87, 2.319, 11.361], [5.896, 3.523, 7.91], [5.955, 1.586, 5.985], [10.474, 4.151, 5.767], [6.244, 3.152, 6.364], [1.408, 8.662, 8.118], [2.59, 8.597, 5.877], [10.284, 9.016, 6.155], [8.441, 7.936, 7.654], [7.621, 2.924, 11.049], [8.496, 1.805, 10.222], [6.064, 0.06, 6.598], [7.864, 3.404, 6.178], [1.165, 8.214, 6.584], [2.559, 4.74, 5.43], [1.379, 4.453, 7.934], [7.362, 10.112, 9.82], [1.662, 0.819, 11.908], [1.242, 4.994, 6.382], [0.971, 6.608, 6.413], [2.624, 6.733, 9.566], [9.93, 3.16, 13.094], [8.843, 0.262, 9.764], [6.186, 9.638, 12.468], [7.16, 4.109, 10.06], [9.262, 3.897, 6.842], [3.867, 6.323, 8.671], [2.013, 9.25, 10.514], [5.434, 0.229, 8.098], [4.122, 8.143, 6.283], [0.773, 9.054, 12.818], [6.134, 4.733, 8.972], [9.126, 5.378, 7.484], [7.634, 10.082, 6.441], [3.843, 5.244, 7.477], [4.178, 1.126, 15.118], [5.722, 7.592, 20.505], [5.72, 10.315, 20.311], [1.045, 3.69, 15.806], [9.221, 7.592, 20.503], [7.473, 5.106, 22.266], [8.26, 6.927, 13.465], [9.277, 6.311, 16.582], [9.224, 10.315, 20.312], [0.47, 2.665, 22.316], [9.221, 3.813, 21.893], [9.076, 5.136, 18.157], [6.326, 3.17, 16.847], [3.97, 5.106, 22.266], [9.219, 2.341, 20.503], [3.964, 7.321, 14.322], [3.97, 7.914, 22.318], [7.471, 2.664, 22.321], [0.474, 7.215, 16.338], [0.508, 1.04, 18.633], [6.972, 5.743, 14.394], [9.222, 9.062, 21.895], [0.472, 7.914, 22.318], [0.472, 10.356, 22.268], [7.886, 3.495, 18.136], [2.384, 5.192, 18.282], [1.685, 5.518, 16.314], [2.362, 3.238, 17.697], [7.505, 6.34, 18.721], [7.483, 8.48, 14.418], [0.56, 6.068, 18.585], [0.47, 5.106, 22.266], [2.222, 3.812, 21.893], [9.234, 1.745, 17.996], [6.568, 8.73, 17.692], [4.97, 9.582, 14.798], [7.471, 10.355, 22.268], [10.254, 3.508, 17.352], [7.421, 1.018, 18.643], [9.223, 5.066, 20.309], [3.729, 1.418, 18.621], [2.222, 10.315, 20.311], [5.722, 5.066, 20.31], [5.722, 2.341, 20.506], [7.735, 2.812, 15.489], [5.722, 3.812, 21.893], [7.471, 6.477, 20.792], [10.202, 7.722, 14.465], [1.069, 8.747, 17.354], [2.586, 0.635, 16.166], [2.222, 2.34, 20.503], [5.558, 1.211, 16.625], [3.971, 2.665, 22.319], [3.971, 1.226, 20.794], [5.813, 6.971, 17.909], [7.472, 7.914, 22.32], [2.22, 5.066, 20.31], [2.222, 9.062, 21.894], [3.922, 6.4, 18.56], [3.937, 9.369, 18.121], [0.47, 6.476, 20.792], [5.722, 9.062, 21.895], [0.47, 1.226, 20.793], [2.221, 7.592, 20.502], [3.971, 10.356, 22.269], [9.225, 0.859, 16.246], [5.392, 7.041, 15.769], [2.17, 10.298, 17.96], [2.01, 7.86, 14.55], [7.47, 1.226, 20.794], [3.971, 6.477, 20.792], [5.678, 10.365, 18.171], [4.944, 3.264, 15.169], [4.625, 3.559, 18.019], [3.6, 2.696, 18.112], [6.275, 5.96, 15.502], [7.094, 7.286, 11.926], [4.389, 1.194, 13.175], [10.277, 4.103, 14.387], [3.853, 3.99, 14.743], [0.834, 8.232, 13.866], [3.837, 5.32, 14.411]]}, "run_times": ["melt and quench of 2 cells with the learned potential PET-MAD, 64 runs (154 atoms): 2,157 to 5,452 s each on 4 vCPUs (AMD EPYC, Intel Xeon).", "r²SCAN relaxation, 128 runs (154 atoms): 102 to 802 s each on 16 vCPUs (AMD EPYC, Intel Xeon).", "HSE06 single point, 4 runs (154 atoms): 323 to 417 s each on 16 vCPUs (AMD EPYC)."]}